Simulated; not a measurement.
{"formula": "SnGeF6", "space_group": "Fm-3m", "property": "band gap under pressure", "method": {"name": "r²SCAN, from cells of slightly less and more volume with the shape and atoms relaxed, at 0 K", "program": "dft", "known_error": "In our tests of r²SCAN on nine mostly stiff crystals without moments, the gap's dE/d ln V was on average 1.0 eV from the measured one and its dE/dP 7 meV per GPa, though a soft crystal's error per GPa can be many times that."}, "notes": ["The slopes leave out spin–orbit coupling, which can change them.", "The remaining notes are on the crystal's structure and ground state.", "The gap of a halide in r²SCAN is typically 25 to 35% too narrow, by our tests."], "values": {"gap_slope_with_pressure_meV_per_GPa": -88.0, "gap_slope_with_log_volume_eV": 5.14, "least_direct_gap_slope_with_log_volume_eV": 5.04, "hydrostatic_bulk_modulus_GPa": 58.4}, "structure": {"cell": {"a": 8.378}, "sites": [["Sn", "4a", 0, 0, 0], ["Ge", "4b", 0.5, 0.5, 0.5], ["F", "24e", 0.2845, 0, 0]], "relaxed_in": "r²SCAN", "starting_structure": "a calculated one, made by putting other elements into a structure from the Materials Project or the Crystallography Open Database and relaxing it with the learned potential PET-OMat"}, "ground_state": {"method": "r²SCAN", "program": "dft", "energy_above_hull_meV_per_atom": 51, "band_gap_eV": 4.14, "band_gap_with_spin_orbit_eV": 4.11, "magnetic_order": "none"}, "notes_on_the_results": {"notes": ["With 2% less and more volume (steps of 0.02 in ln V), and the shape and atoms relaxed, the pressure changes by +1.24 and −1.10 GPa, which is a bulk modulus of 58.4 GPa.", "The r²SCAN gap changes by −104 meV when squeezed and by +102 meV when stretched, so dE/d ln V is 5.14 eV and dE/dP is −88.0 meV per GPa.", "The least direct gap changes by −102 meV when squeezed and by +100 meV when stretched, so its dE/d ln V is 5.04 eV and its dE/dP is −86.3 meV per GPa.", "The remaining notes are on the crystal's structure and ground state.", "The crystal lies 51 meV per atom above another structure of this formula, one from Alexandria in space group C2/c."]}, "run_times": {"this_property": ["r²SCAN relaxation in a fixed cell, 3 runs (8 atoms, 7×7×7 k-mesh): from 8 s (1 step) to 11 s (3 steps) on 4 vCPUs (AMD EPYC), summing to 29 s.", "r²SCAN single point with band energies, 3 runs (8 atoms, 4×4×4 k-mesh, bands at 24 k-points): 6 to 7 s each on 4 vCPUs (AMD EPYC), summing to 20 s.", "Together these used 3.3 vCPU-minutes."]}}